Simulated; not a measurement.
{"formula": "SrFeP2O7", "space_group": "P2_1/c", "property": "magnetic ordering temperature, exchange couplings and magnons", "method": {"name": "r²SCAN+U (U = 2.5 eV on Fe) fit to collinear orders' energies, with a classical Monte Carlo", "program": "The DFT code and UppASD 6.0.2", "known_error": "On oxides and fluorides with a U it was mostly too low, and came within a quarter of the measured ordering temperature for 7 of 9 in our first test but only 1 of 11 in a second, where it gave 0.1 to 2 times the measured one, and it was far too high for a ferromagnetic iodide."}, "notes": ["These values belong to the calculated collinear order, which may well not be the real one, and another order would have others.", "The couplings are from the energies of collinear orders, with the relaxed crystal held. 14 runs were made, in cells of up to 88 atoms. The k-meshes have 12 to 24 points.", "The model leaves out anisotropy, which can hold a collinear order against a small gain.", "The Curie–Weiss temperature is much rougher than an ordering temperature, and can have the wrong sign where couplings compete.", "A coupling's neighbours are the number of such pairs that an atom of its first site has, on average.", "With the same couplings, quantum spins S would have mean-field and Curie–Weiss temperatures (S + 1)/S times as large as these classical ones.", "With a U the couplings and magnons may still be too strong. Classical spins order too low, which can hide that in the temperature.", "The remaining notes are on the crystal's structure and ground state.", "In our tests on oxides, the gap in r²SCAN with a U missed measured ones by 0.5 eV on average, and was about as often too wide as too narrow.", "r²SCAN+U can choose the wrong magnetic order, or give one to a crystal that really has none."], "caution": "Some of these results are doubtful; see the notes after them.", "structure": {"cell": {"a": 5.378, "b": 8.264, "c": 13.79, "beta": 112.6}, "sites": [["Sr", "4e", 0.0644, 0.161, 0.2782], ["Fe", "4e", 0.4262, 0.1498, 0.6055], ["P", "4e", 0.2056, 0.6995, 0.0188], ["P", "4e", 0.4129, 0.5366, 0.6644], ["O", "4e", 0.0615, 0.1687, 0.4703], ["O", "4e", 0.1985, 0.6839, 0.9078], ["O", "4e", 0.2819, 0.6197, 0.7318], ["O", "4e", 0.2857, 0.0602, 0.7943], ["O", "4e", 0.2865, 0.6144, 0.5489], ["O", "4e", 0.3266, 0.1397, 0.151], ["O", "4e", 0.4322, 0.5976, 0.0977]], "relaxed_in": "r²SCAN+U (U = 2.5 eV on Fe)", "starting_structure": "a measured one from the Crystallography Open Database"}, "values": {"neel_temperature_K": null, "mean_field_temperature_K": null, "curie_weiss_temperature_K": -4.4, "model_keeps_the_order": false, "magnon_bandwidth_meV": null, "mean_spins_with_what_they_induce_μB": {"Fe": 4.0}, "chief_couplings": [{"pair": "Fe–Fe", "distance_Å": 4.12, "neighbours": 1, "spins": "opposed", "J_meV": 0.03}, {"pair": "Fe–Fe", "distance_Å": 5.04, "neighbours": 1, "spins": "opposed", "J_meV": -0.42}, {"pair": "Fe–Fe", "distance_Å": 5.38, "neighbours": 2, "spins": "parallel", "J_meV": -0.05}, {"pair": "Fe–Fe", "distance_Å": 5.58, "neighbours": 2, "spins": "opposed", "J_meV": -0.32}, {"pair": "Fe–Fe", "distance_Å": 6.66, "neighbours": 1, "spins": "opposed", "J_meV": -0.01}, {"pair": "Fe–Fe", "distance_Å": 7.09, "neighbours": 2, "spins": "parallel", "J_meV": 0.01}]}, "ground_state": {"method": "r²SCAN+U", "program": "dft", "energy_above_hull_meV_per_atom": 0, "magnetic_order": "antiferromagnetic"}, "notes_on_the_results": {"notes": ["They are fitted to E = −Σ J e·e over pairs of unit vectors, so a positive J favours parallel spins. There are 7 couplings, out to 7.1 Å, which take in those of longer bonds. Of the couplings, 1 is too small to tell from none, and taken as none. The fit misses the energies by 0.00 meV per spin, where those energies span 1.2 meV per spin. One of the orders lies 0.10 meV per spin below the calculated order.", "All of one atom's couplings add up to: Fe +0.97 meV. In such a sum each counts as positive where it favours this order. In the model, parallel spins lie 1.1 meV per spin above this order, with the structure held.", "Cooled in UppASD, the model ends in another collinear order, 0.10 meV per spin below this order. That gain is 17.8% of the cooled state's energy. In that state the Fe–Fe pairs at 4.12 Å that are opposed in this order have a mean cosine of +1.00, and the Fe–Fe pairs at 5.38 Å that are parallel in this order have a mean cosine of −1.00.", "In a classical Monte Carlo (UppASD) the cooled state orders at 2.6 K, against 4.5 K in mean field. Since that state isn't the collinear order that was calculated, neither of its temperatures is given as a value."]}, "run_times": {"this_property": ["r²SCAN+U single point, 14 runs (spin-polarised): from 22 s (44 atoms, 24 k-points) to 71 s (88 atoms, 15 k-points) on 16 vCPUs, summing to 8.2 min.", "UppASD, classical Heisenberg Monte Carlo temperature scan with the model's ground state (4 spins and 18 couplings per cell, supercells of some thousands of spins): 19 s on 16 vCPUs (Intel Xeon).", "Together these used 2.3 vCPU-hours."]}}